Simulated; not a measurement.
{"formula": "Fr3NpCl6", "space_group": "C2/m", "property": "magnetic ground state among collinear orders", "method": {"name": "r²SCAN+U (U = 1 eV on Np)", "program": "dft", "known_error": "Our tests don't give its error for the magnetic order of a compound of Np or Pu, and it can choose the wrong order, or give one to a crystal that really has none."}, "notes": ["The moments are spins alone, and a site's is that within a sphere whose radius is about 0.4 of its atom's shortest bond.", "The values with spin–orbit coupling rest on a further run, with no atom moved and the spins started along c. All the others leave it out. A small change in an actinide's spin doesn't show that the coupling matters little.", "Nearly all the compounds of Fr from which the hull is built are copies of like elements' compounds, so a missing competing phase is likelier than usual.", "The moments on neptunium are the spins alone, without the orbital moment, which opposes the spin and is usually as large or larger. The real moments on neptunium, and their order, may be quite different, or they may vanish.", "With spin–orbit coupling a gap in r²SCAN+U is usually too narrow, so it needn't be nearer the real one than the gap without."], "caution": "Some of these results are doubtful; see the notes after them.", "values": {"magnetic_order": "ferromagnetic", "kind_of_order_is_decided_in_this_method": false, "net_moment_μB_per_formula_unit": 4.0, "magnetisation_T": 0.11, "site_moments_μB": {"Np": 3.7}, "with_spin_orbit": {"sizes_of_spin_moments_μB": {"Np": 3.57}, "net_spin_moment_μB_per_formula_unit": 3.88}, "without_it_on_the_same_k_points": {"sizes_of_spin_moments_μB": {"Np": 3.7}, "net_spin_moment_μB_per_formula_unit": 4.0}}, "structure": {"cell": {"a": 14.076, "b": 8.105, "c": 8.678, "beta": 121.71}, "sites": [["Fr", "2a", 0, 0, 0], ["Fr", "4i", 0.2394, 0, 0.7297], ["Np", "2d", 0, 0.5, 0.5], ["Cl", "4i", 0.2903, 0, 0.1865], ["Cl", "8j", 0.0719, 0.2642, 0.356]], "relaxed_in": "r²SCAN+U (U = 1 eV on Np)", "starting_structure": "a guess, made by putting other elements into another crystal's structure, with its cell estimated from like compounds, by learned potentials and a fit to DFT's volumes"}, "ground_state": {"method": "r²SCAN+U", "program": "dft", "energy_above_hull_meV_per_atom": 0}, "notes_on_the_results": {"notes": ["The magnetic order is undecided, since the lowest states are too close to rank with confidence. One of them has opposed spins and no net moment, and the values are for another. The spins lie 8.1 Å or more apart and hardly couple, so they would be paramagnetic at all but the lowest temperatures.", "This is the lowest state found from six collinear starts. With the full k-points, and relaxed only where that promised a gain, the best other state, in which the share of Np–Np pairs that are opposed is none at 8.10 Å, none at 8.12 Å and all at 8.68 Å, lies within 0.1 meV per Np of it.", "The electrons with a U may settle in several states, and this is the lowest that a search found in this cell."]}}